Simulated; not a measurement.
{"formula": "NiRuIr2", "space_group": "Pmmm", "property": "magnetic ground state among collinear orders", "method": {"name": "r²SCAN", "program": "dft", "known_error": "On metals of V to Ni other than oxides and halides in our tests, it told rightly whether a magnet has a net moment or is an antiferromagnet in 82 of 96, made strong magnets' net moments 14% too large on average, and gave moments to 13 of 22 that have no magnetic order. Its competing phases and elements may have used any of our builds. Put on one zero, their energies agreed within 0.13 meV per atom in nine of ten, but about one magnetic run in fifty ended in another state."}, "notes": ["The moments are spins alone, and a site's is that within a sphere whose radius is about 0.4 of its atom's shortest bond.", "The values with spin–orbit coupling rest on a further run, with no atom moved and the spins started along c. All the others leave it out.", "Plain r²SCAN's moments in the antiferromagnetic metals that we tested were about right where the measured ones are large, but 1 to 2 μB too high where those are about 2 μB or less. Plain r²SCAN also gives moments, small or large, to many metals that have no magnetic order."], "caution": "Some of these results are doubtful; see the notes after them.", "structure": {"cell": {"a": 2.685, "b": 3.714, "c": 5.289}, "sites": [["Ni", "1a", 0, 0, 0], ["Ru", "1c", 0, 0, 0.5], ["Ir", "2t", 0.5, 0.5, 0.2443]], "relaxed_in": "r²SCAN", "starting_structure": "a calculated one from the Alexandria database"}, "values": {"magnetic_order": "antiferromagnetic", "kind_of_order_is_decided_in_this_method": false, "net_moment_μB_per_formula_unit": 0.0, "site_moments_μB": {"Ni": [0.18, -0.18]}, "with_spin_orbit": {"sizes_of_spin_moments_μB": {"Ni": 0.0}}, "without_it_on_the_same_k_points": {"sizes_of_spin_moments_μB": {"Ni": 0.19}}, "list_of_orders": [{"order": "the ground state's order (spins opposed in all of the Ni–Ni pairs at 3.71 Å and all at 5.29 Å)", "energy_meV_per_magnetic_atom": -0.8}, {"order": "parallel spins", "energy_meV_per_magnetic_atom": 0}]}, "ground_state": {"method": "r²SCAN", "program": "dft", "energy_above_hull_meV_per_atom": 33}, "notes_on_the_results": {"notes": ["By their coarse meshes of k-points, the list's energies can be several meV off.", "The magnetic order is undecided, since the lowest states are too close to rank with confidence. The values are for one of them. Spins are parallel out to 2.68 Å, and opposed in all of the Ni–Ni pairs at 3.71 Å and in all at 4.58 Å. The spins form alternating (011) layers, 3.0 Å apart. DFT often gives a metal weak moments that the real one lacks, so this one's may not be real.", "This is the lowest state found from ten collinear starts. The list's distances and energies, per Ni, are from rougher runs with fewer k-points, on the structure relaxed from parallel spins. With the full k-points, and relaxed only where that promised a gain, this state lies 0.7 meV per Ni below parallel spins. Relaxing this order promised next to no gain, so its structure is the one to which the parallel start relaxed.", "The moments vanish in a run with spin–orbit coupling, so the magnetic order that is given may exist only without it."]}}